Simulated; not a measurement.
{"formula": "Bi2FeGaO6", "space_group": "P1", "property": "surface energy and band edges", "of": {"face": "(1 0 -1)", "terminations": ["Fe, with O at 0.54 Å beneath it as cut", "BiO, with 2 O at 0.72 Å beneath it as cut"]}, "method": {"name": "r²SCAN+U (U = 2.5 eV on Fe) on a slab", "program": "dft"}, "notes": ["The cut breaks 4.7 Bi–O (2.36 to 2.39 Å), 4.7 Fe–O (1.98 Å) and 2.3 Ga–O (1.96 Å) bonds per nm², besides 4.7 Bi–O (2.70 to 2.71 Å) contacts, for the two new faces together.", "The slab's two sides differ, so its energy and stress are their means, and any pair of numbers is in the order of the terminations.", "With a U, the d or f electrons at a face may have several states, and no other was sought.", "The slab is bare and stoichiometric. A learned potential (PET-OMat) chose its cut.", "The values leave out spin–orbit coupling.", "The remaining notes are on the crystal's structure and ground state.", "In our tests on oxides, the gap in r²SCAN with a U missed measured ones by 0.5 eV on average, and was about as often too wide as too narrow.", "With spin–orbit coupling a gap in r²SCAN+U is usually too narrow, so it needn't be nearer the real one than the gap without.", "r²SCAN+U can choose the wrong magnetic order, or give one to a crystal that really has none."], "caution": "Some of these results are doubtful; see the notes after them.", "values": {"mean_surface_energy_J_per_m2": null, "ionisation_energy_eV": null, "electron_affinity_eV": null}, "structure": {"cell": {"a": 3.812, "b": 5.996, "c": 6.049, "alpha": 75.39, "beta": 87.4, "gamma": 87.63}, "sites": [["Bi", "1a", 0, 0, 0], ["Bi", "1a", -0.0485, 0.5078, 0.5097], ["Fe", "1a", 0.5426, 0.5333, 0.0449], ["Ga", "1a", 0.5436, 0.0289, 0.5475], ["O", "1a", 0.0449, 0.0831, 0.6183], ["O", "1a", 0.0405, 0.6066, 0.1032], ["O", "1a", 0.5599, 0.3389, 0.3614], ["O", "1a", 0.5432, 0.8669, 0.8722], ["O", "1a", 0.5854, 0.8196, 0.3733], ["O", "1a", 0.592, 0.3549, 0.8374]], "relaxed_in": "r²SCAN+U (U = 2.5 eV on Fe)", "starting_structure": "a calculated one from the Materials Project", "slab": {"atoms": 120, "thickness_A": 18.8, "surface_cell": {"a": 7.29, "b": 11.99, "gamma": 103.3}}}, "ground_state": {"method": "r²SCAN+U", "program": "dft", "energy_above_hull_meV_per_atom": 20, "magnetic_order": "antiferromagnetic"}, "notes_on_the_results": {"notes": ["As cut, the slab has an electric field inside, from a polar cut or from charge that passes between its sides, and it wasn't relaxed. Another termination of this face needn't have one. Such a field tilts a slab's levels, and makes its energy depend on its thickness. So its figures are unreliable, and none is given as a value."], "on_the_method": {"known_error": "None applies, since it gives no value."}}, "run_times": {"this_property": ["The learned potential PET-OMat, first guess at the structure, which DFT may not use (20 atoms): 10 s on 4 vCPUs (AMD EPYC).", "The learned potential PET-OMat, screening and relaxations of candidate slabs, 6 runs (at most 96 atoms): from 1.7 min (1 face) to 6.5 min (12 faces) on 16 vCPUs (AMD EPYC), summing to 19 min.", "r²SCAN+U single point, 26 runs (spin-polarised): from 9 s (20 atoms, 36 k-points) to 20 min (60 atoms, 64 k-points, cell with vacuum) on 16 vCPUs, summing to 2.9 h.", "r²SCAN+U single point, 4 runs (spin-polarised, cell with vacuum): from 36 min (100 atoms, 48 k-points) to 90 min (120 atoms, 40 k-points) on 32 vCPUs (Intel Xeon), summing to 3.5 h.", "r²SCAN+U single point with band energies (20 atoms, 3×3×3 k-mesh, bands at 1 k-point, spin-polarised): 14 s on 16 vCPUs (Intel Xeon).", "HSE06 single point with band energies (20 atoms, 3×3×3 k-mesh, bands at 2 k-points, spin-polarised): 84 s on 16 vCPUs (Intel Xeon).", "Together these used 166 vCPU-hours.", "These runs were for 10 cuts of its faces together."]}}